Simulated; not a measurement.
{"formula": "Ag2ZnSnTe4", "space_group": "I-4", "property": "point defect", "of": {"defect": "N on Te's site"}, "method": {"name": "HSE06 supercell at one k-point, with the atoms held where r²SCAN+rVV10 left them after a search in PBEsol, and corrected for its size", "program": "VASP 6.6.1, with our DFT code for the band gap and the permittivities, and pydefect 0.10.1 for the correction"}, "notes": ["Charges from +1 to −1 were calculated, in a supercell of 48 atoms whose images lie 11.8 Å apart. There, at one mean-value k-point, away from Γ, VASP relaxed eleven defect structures with PBEsol, and then, with r²SCAN+rVV10, the best at each charge that the defect held. A relaxation stops, often at its first step in the second functional, once it is predicted to gain under 4 meV more in the first or 8 meV in the second, and that gain is counted. One that runs out of steps may have up to 50 meV left. The size correction (after Kumagai and Oba) uses a static permittivity of 11.2 to 11.9 by axis, from our DFT code's perturbation theory with r²SCAN. That functional gives this crystal a direct gap of only 0.45 eV, so the permittivity is a rough one, from a coarse k-mesh that avoids the points of high symmetry.", "Only the nearest neighbours are listed, so longer bonds may be left out.", "A shallow level's depth isn't the hybrid's own, since the model takes its mass and permittivity from the study in r²SCAN.", "The remaining notes are on the crystal's structure and ground state.", "The ground state's two gaps alone don't show whether spin–orbit coupling has inverted the bands.", "r²SCAN+rVV10 puts Cu's and Ag's filled d levels too high, so such a compound's gap is typically 0.6 to 1.1 eV too narrow, and can close.", "With spin–orbit coupling a gap in r²SCAN+rVV10 is usually too narrow, unless the bands are inverted, so it needn't be nearer the real one than the gap without."], "caution": "Some of these results are doubtful; see the notes after them.", "values": {"host_band_gap_eV": 0.88, "stable_charges": [0, -1], "transition_levels": [{"charges": "0/-1", "above_valence_band_eV": 0.04, "below_conduction_band_eV": 0.84, "kind": "shallow acceptor"}]}, "structure": {"cell": {"a": 6.388, "c": 12.38}, "sites": [["Ag", "2a", 0, 0, 0], ["Ag", "2c", 0, 0.5, 0.25], ["Zn", "2b", 0, 0, 0.5], ["Sn", "2d", 0, 0.5, 0.75], ["Te", "8g", 0.241, 0.2419, 0.3806]], "relaxed_in": "r²SCAN+rVV10", "starting_structure": "a calculated one, made by putting other elements into a structure from the Materials Project or the Crystallography Open Database and relaxing it with the learned potential PET-OMat"}, "ground_state": {"method": "r²SCAN+rVV10", "program": "our DFT code", "energy_above_hull_meV_per_atom": 18, "magnetic_order": "none"}, "notes_on_the_results": {"notes": ["VASP then ran HSE06 on two of the defect's structures and on the perfect cell, with the atoms held. Those are the states that were stable in r²SCAN or might become so, and the hybrid hasn't tested any other charge. The valence-band top is the perfect cell's highest level, moved by r²SCAN's step from its k-point to the true top, and the gap of 0.9 eV is HSE06's by our DFT code. These values leave out spin–orbit coupling, which narrows the ground state's gap by 0.18 eV.", "As the Fermi level rises through the gap, the defect's charge goes from 0 to −1. (0/−1) is shallow: no deeper state of its hole was found, and a hydrogen-like model with a calculated band mass of 0.41 free-electron masses binds it by roughly 0.043 eV. No positive state was found to be stable in the gap.", "Counting from the valence-band top, the study from r²SCAN+rVV10's energies, in the same gap, has (0/−1) shallow, about 0.043 eV from the valence-band top by a hydrogen-like model.", "At a charge of −1, it has 1 Zn at 1.93 Å, 1 Sn at 2.04 Å and 2 Ag at 2.23 to 2.26 Å, where Te had 1 Zn at 2.63 Å, 2 Ag at 2.77 Å and 1 Sn at 2.78 Å, and lies 0.3 Å off the site, and 2 Ag atoms have moved 0.7 Å towards the defect's site.", "In HSE06 some of the charge is in a band at a charge of 0, so that state is left out.", "These further numbers aren't settled. A state at a charge of 0 isn't counted, since some of the charge is in a band. If it is counted, then by HSE06's own states, at 0 and −1, (0/−1) lies 0.06 eV inside the valence band. The energy of so spread a hole depends on the cell. At its one k-point, the perfect crystal's highest filled level lies 0.22 eV below the valence-band top, and the hole gains up to 0.09 eV by exchange with itself."], "on_the_method": {"known_error": "Only two deep acceptors' levels were checked, which were 0.06 and 0.13 eV deeper than measured."}}, "run_times": {"this_property": ["Our DFT code, r²SCAN single point, 2 runs (8 atoms): 10 s (36 k-points) and 22 s (144 k-points) on 4 vCPUs.", "Our DFT code, r²SCAN single point with band energies, 2 runs (8 atoms, 5×5×5 k-mesh): 15 s (bands at 3 k-points) and 41 s (bands at 80 k-points) on 4 vCPUs.", "Our DFT code, HSE06 single point with band energies (8 atoms, 75 k-points, bands at 1 k-point): 80 s on 16 vCPUs (AMD EPYC).", "Our DFT code, HSE06 single point (8 atoms, 75 k-points): 65 s on 16 vCPUs (AMD EPYC).", "Our DFT code, r²SCAN single point with band energies (8 atoms, 75 k-points, bands at 4 k-points): 7 s on 4 vCPUs (Intel Xeon 6975P-C).", "Our DFT code, r²SCAN DFPT permittivity and Born charges with their ground state (8 atoms, 32 k-points): 1.8 min on 16 vCPUs (AMD EPYC).", "Our DFT code, r²SCAN DFPT Γ-point phonons with their ground state (8 atoms, 32 k-points): 62 min on 4 vCPUs (Intel Xeon Platinum 8488C).", "pydefect, finite-size charge corrections, 12 runs: 2 to 3 s each on 4 vCPUs (AMD EPYC), summing to 35 s.", "Its runs, timed or not, include those on the perfect crystal, and the semilocal search for the defect's structures."]}}